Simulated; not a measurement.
{"formula": "TlSc(SO4)2", "space_group": "P-3m1", "property": "band gap's change with temperature", "method": {"name": "the non-adiabatic theory of Allen, Heine and Cardona, with r²SCAN's electrons and harmonic phonons from displaced atoms in a supercell", "program": "VASP 6.6.1, with our DFT code for the Born charges and the electronic permittivity; phonopy 4.13.0 to test the phonons; and our own scripts for the force constants", "known_error": "In our tests on tetrahedral group IV, III–V and II–VI semiconductors, 12 slopes near 300 K were typically 12% off measurement, mostly too gentle, and 15 zero-point shifts 40% off (most against the values in Miglio et al., arXiv:2011.12765), mostly too large in size, but other crystals may err far more: in LiH the method missed nearly all of the gap's measured fall from 0 to 300 K."}, "notes": ["The values leave out spin–orbit coupling.", "The remaining notes are on the crystal's structure and ground state.", "The gap in r²SCAN is typically 20 to 30% too narrow, by our tests."], "values": {"slope_at_300_K_meV_per_K": null, "zero_point_shift_meV": null, "shift_at_300_K_meV": null}, "structure": {"cell": {"a": 5.263, "c": 7.964}, "sites": [["Tl", "1a", 0, 0, 0], ["Sc", "1b", 0, 0, 0.5], ["S", "2d", "1/3", "2/3", 0.2775], ["O", "2d", "1/3", "2/3", 0.0957], ["O", "6i", 0.1811, 0.8189, 0.3431]], "relaxed_in": "r²SCAN", "starting_structure": "a calculated one from the Materials Cloud three-dimensional crystals database, as copied in the data set Massive Atomic Diversity"}, "ground_state": {"method": "r²SCAN", "program": "our DFT code", "energy_above_hull_meV_per_atom": 9, "band_gap_eV": 4.75, "band_gap_with_spin_orbit_eV": 4.73, "magnetic_order": "none"}, "notes_on_the_results": {"notes": ["No shift is given. In r²SCAN it has an imaginary phonon, of 14i meV, away from Γ, so there are no harmonic vibrations to average over. That phonon's wave vector is (0, 0, 0.5), in the reciprocal axes of the cell that is given. Anharmonicity, which is left out, may still hold a warm crystal in this structure.", "The remaining notes are on the crystal's structure and ground state.", "The crystal lies 9 meV per atom above another structure of this formula, one built by analogy with a form of TlScSe₂O₈, in space group C2/m."]}, "run_times": {"this_property": ["Our DFT code, r²SCAN single point (12 atoms, 75 k-points): 5 s on 4 vCPUs (AMD EPYC).", "Our DFT code, r²SCAN DFPT permittivity and Born charges with their ground state (12 atoms, 75 k-points, further k-points of its own for the field's response): 11 s on 16 vCPUs (AMD EPYC).", "The learned potential PET-OMAD, relaxation, and quasi-harmonic phonons in supercells (12-atom unit cell): 1.7 min on 4 vCPUs (AMD EPYC).", "The learned potential PET-MAD, relaxation, and quasi-harmonic phonons in supercells (12-atom unit cell): 1.9 min on 4 vCPUs (AMD EPYC)."]}}